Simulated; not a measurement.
{"formula": "Ti4CN3", "space_group": "Pm-3m", "property": "core-level shift in X-ray photoemission", "of": {"line": "C 1s", "reference": "graphite, in space group 194"}, "method": {"name": "r²SCAN without spin–orbit coupling, with a core electron lifted to the Fermi level on one atom in a supercell of 64 atoms, and the valence electrons relaxed (ΔSCF). Our own script subtracts the reference crystal's result", "program": "VASP 6.6.1", "known_error": "In our tests on 43 lines of metals it missed the measured shifts by 0.3 eV on average, and Pd's and Pt's in intermetallics were about 0.6 too high."}, "notes": ["A positive shift is a higher binding energy than the reference's. The initial-state part is from the level's depth in the ground state, and the screening part is positive where the hole is screened less well than in the reference. Satellites, vibrations and surfaces are left out.", "The level's depth is from the crystal's own cell, and the screening part from two runs of the supercell with the same settings, with the hole and without. There the hole's atom is a species of its own, and the others may have softer PAW files.", "The reference was calculated at its measured structure."], "values": {"binding_energy_from_the_fermi_level_eV": 281.97, "binding_energy_shift_eV": -2.43, "initial_state_part_eV": -1.08, "screening_part_eV": -1.35, "counted_from": "the Fermi level", "reference_counted_from": "the Fermi level"}, "structure": {"cell": {"a": 4.254}, "sites": [["Ti", "1a", 0, 0, 0], ["Ti", "3c", 0, 0.5, 0.5], ["C", "1b", 0.5, 0.5, 0.5], ["N", "3d", 0.5, 0, 0]], "relaxed_in": "r²SCAN", "starting_structure": "an ordered model of a disordered alloy, made by putting other elements into a structure from the Materials Project or the Crystallography Open Database and relaxing it with the learned potential PET-OMat"}, "ground_state": {"method": "r²SCAN", "program": "our DFT code", "energy_above_hull_meV_per_atom": 5, "magnetic_order": "none"}, "run_times": {"this_property": ["VASP, r²SCAN ground state with its core levels, 2 runs: 23 s (4 atoms, 7,290 k-points) and 41 s (8 atoms, 1,024 k-points) on 16 vCPUs (AMD EPYC).", "VASP, r²SCAN ΔSCF core-level binding energy from a ground state and a core-hole run, 2 runs: 6.0 min (64 atoms, 54 k-points) and 6.3 min (96 atoms, 48 k-points) on 16 vCPUs (AMD EPYC).", "Together these used 3.6 vCPU-hours.", "Its runs, timed or not, include those on its reference."]}}